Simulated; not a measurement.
{"material": "amorphous SiO₂/largely crystalline HfO₂ with an oxide layer of 75% Ga and 25% Mo", "family": "dipole layers between amorphous silica and largely crystalline hafnia", "design": {"dopant": "Mo", "codopant": "Ga", "share": 75}, "added_cations_1e14_per_cm2": {"Ga": 5.44, "Mo": 1.81}, "method": "Learned potentials made this structure. NEP89 quenched the two films, and PET-MAD relaxed them, and then, with every mass set to 25 u, melted the middle of the stack at 5000 K, held it at 3200 K for 4.5 ps, cooled it to 1400 K in 9 ps and then to 100 K, and relaxed it. r²SCAN at 500 eV (PAW, Γ point, dipole correction) then relaxed it for up to 12 steps, towards 0.12 eV/Å. Atoms tagged 0 stayed where the potentials put them, and those tagged 2 moved as one body. The undoped stacks' and crystalline oxides' values were calculated beforehand in the DFT code, with the same PAW files. A threshold shift is the vacuum step of a blank, which is the same stack with a layer of HfO₂, less this stack's.", "check_against_measurements": "This method missed its check: for six elements, differences between mean shifts were 0.32 V off, where 0.25 was allowed and predicting no change gives 0.44. That supports a large change's direction, and not its size. The other quantities are unchecked. No measured shift was compared for Ga. No measured shift was compared for Mo.", "limits": "There is no silicon channel, gate metal or fixed charge, and the layer was put at the interface by hand. The potentials have no explicit long-range electrostatics. PET-MAD's energies favour large dipoles more than r²SCAN's do, so it probably exaggerates differences between layers. The slab's free faces can set its gap. The melt's height is fixed by an assumed volume for each oxide, which the added thickness mostly repeats.", "note": "This is one small glass. Its step scatters from glass to glass by 0.6 to 1.2 V, depending on the layer, so only the mean of many is a prediction. A state's shares are as the DFT code divides it among the atoms, and another division would give other shares.", "zero_of_the_shifts": "The blank only adds HfO₂ to HfO₂, which should shift nothing, yet its vacuum step lies 0.26 ± 0.05 V from that of the stack with no layer, for an unknown cause. So the zero of these shifts is unsure by about that much, and those from the blank were mostly more negative than the measured ones.", "threshold_shift_of_all_cells_V": {"mean": 0.204, "standard_error": 0.068, "cells": 126, "mean_from_the_stack_with_no_layer": 0.467}, "r2SCAN": {"vacuum_step_hafnia_less_silica_eV": -1.921, "slab_gap_eV": 3.126, "highest_filled_state_shares": {"Si": 0.03, "O": 0.96, "Hf": 0.0, "Ga": 0.01, "Mo": 0.0}, "lowest_empty_state_shares": {"Si": 0.01, "O": 0.4, "Hf": 0.01, "Ga": 0.02, "Mo": 0.55}, "threshold_shift_V": 0.68, "largest_force_left_eV_per_angstrom": 0.077, "dopants": {"Ga": {"effective_coordination_number": 4.03, "oxygen_bond_angstrom": 1.87, "share_of_its_oxygens_on_Si": 0.38, "share_of_its_oxygens_on_Hf": 0.57}, "Mo": {"effective_coordination_number": 3.71, "oxygen_bond_angstrom": 1.766, "share_of_its_oxygens_on_Si": 0.12, "share_of_its_oxygens_on_Hf": 0.62}}, "Si_O_Si_bridges": 42, "oxygens_on_one_Si": 12, "O_O_bonds": 0}, "structure_from_the_learned_potentials": {"cell_angstrom": [10.5, 10.5, 29.0], "elements": "Si Si O O O O Si Si O Si Si Si O O Si O O O O O Si Si Si O Si Si O O Si Si O Si O O O O O Si Si O O O O O O O O O O O Si O Si O O O Si O O O Si O O O O O O O O Si Si O O O O O Hf Hf Hf O O O Hf O O O O O Hf O Hf O Hf O O O O Hf O O Hf O Hf Hf Hf O O Hf Hf O Hf O O O O O Hf O O O O O Hf Hf Hf O Hf O Hf O O O O O O Hf O O O O O Hf O Hf O Ga O O O O O O O Ga O Ga O O Ga Ga Ga O O Mo O O Mo", "tags": "11101110100010000010101010011111000100001110011001001010010111100110010111211111121212222121212112221222111211222212111221212112221111222222112111111111111111111111111", "positions_angstrom": [[1.248, 0.294, 12.049], [8.044, 1.122, 9.123], [1.8, 5.644, 9.453], [2.651, 1.291, 7.175], [3.744, 8.937, 11.059], [3.009, 4.358, 18.011], [4.289, 7.964, 12.216], [8.625, 1.405, 6.065], [8.02, 6.524, 12.207], [2.862, 2.906, 7.105], [1.826, 6.92, 8.458], [10.411, 3.842, 6.016], [5.999, 0.869, 14.419], [6.499, 3.457, 7.339], [7.624, 4.631, 7.383], [4.256, 3.054, 6.184], [7.015, 5.874, 6.559], [8.949, 10.359, 5.643], [5.883, 8.161, 12.188], [7.37, 8.236, 5.517], [10.24, 2.333, 10.636], [3.783, 0.12, 7.212], [2.152, 4.088, 9.761], [3.461, 9.398, 6.181], [7.437, 7.994, 11.801], [7.291, 8.768, 8.723], [8.755, 1.414, 7.709], [8.002, 4.298, 13.767], [10.349, 4.117, 16.501], [7.744, 3.846, 10.178], [0.375, 1.668, 11.974], [4.844, 5.329, 14.529], [2.096, 7.242, 5.312], [6.136, 8.044, 7.833], [7.091, 1.838, 5.579], [3.707, 8.285, 13.703], [9.135, 4.276, 6.928], [0.604, 6.722, 5.799], [6.324, 7.329, 6.37], [3.176, 3.6, 8.564], [5.48, 4.032, 15.303], [0.606, 9.387, 12.464], [7.192, 2.392, 9.67], [7.843, 4.937, 8.946], [9.776, 2.42, 5.434], [7.555, 8.116, 10.171], [1.743, 8.313, 9.313], [1.421, 3.504, 6.599], [3.222, 7.095, 7.635], [9.206, 3.562, 10.846], [3.409, 7.758, 6.157], [8.639, 8.682, 7.764], [7.227, 5.196, 12.693], [4.869, 7.239, 5.648], [3.8, 6.488, 11.746], [10.0, 7.893, 5.534], [8.78, 8.806, 6.116], [1.98, 0.164, 10.608], [7.026, 10.352, 8.971], [6.794, 4.386, 11.352], [2.812, 5.372, 12.375], [5.879, 5.741, 13.394], [0.929, 3.004, 9.735], [5.224, 0.85, 6.988], [3.758, 9.966, 8.673], [2.064, 9.613, 15.901], [2.724, 4.15, 11.289], [0.204, 5.249, 5.179], [0.657, 6.54, 7.417], [2.794, 9.442, 9.88], [5.748, 2.313, 6.467], [9.384, 1.058, 10.053], [1.56, 1.89, 16.078], [6.291, 2.384, 20.099], [7.914, 2.47, 23.816], [8.942, 9.382, 19.937], [7.299, 5.962, 18.483], [4.472, 4.471, 19.755], [4.756, 7.877, 19.633], [2.153, 0.695, 13.446], [4.708, 9.756, 16.221], [2.664, 5.974, 23.809], [10.048, 7.684, 19.704], [10.355, 2.472, 23.759], [3.365, 7.914, 17.893], [7.916, 5.968, 23.811], [2.657, 9.473, 23.813], [10.309, 7.725, 21.802], [9.06, 7.721, 23.388], [6.21, 0.54, 18.235], [6.473, 9.469, 22.288], [1.035, 2.493, 20.117], [9.061, 0.718, 23.391], [2.082, 6.715, 15.958], [7.586, 4.216, 21.999], [6.179, 7.773, 18.255], [8.688, 7.731, 17.909], [3.807, 0.721, 23.389], [5.059, 0.72, 21.804], [7.589, 0.717, 22.002], [2.2, 2.418, 18.296], [5.06, 7.719, 21.802], [3.807, 7.722, 23.386], [3.81, 4.222, 23.39], [10.228, 0.669, 19.702], [8.804, 0.642, 18.202], [0.869, 7.959, 18.207], [1.224, 5.974, 22.282], [7.523, 9.425, 18.494], [0.887, 5.855, 19.893], [6.474, 5.968, 22.287], [7.588, 7.721, 22.0], [5.059, 4.22, 21.806], [10.311, 0.721, 21.803], [3.671, 9.707, 19.614], [10.356, 5.973, 23.756], [2.061, 6.262, 18.055], [6.189, 9.48, 20.178], [3.656, 2.519, 19.838], [2.337, 7.725, 21.994], [2.339, 0.724, 21.997], [4.022, 1.811, 17.382], [6.473, 2.467, 22.289], [7.626, 2.258, 18.541], [1.221, 9.474, 22.283], [0.952, 9.413, 20.241], [4.866, 0.861, 19.719], [10.352, 9.474, 23.758], [1.224, 2.473, 22.285], [2.662, 2.473, 23.814], [5.691, 4.447, 18.16], [0.444, 3.463, 17.91], [8.816, 6.067, 19.913], [6.03, 5.97, 20.155], [5.098, 9.469, 23.756], [9.061, 4.218, 23.386], [5.104, 2.469, 23.762], [5.106, 5.973, 23.762], [7.909, 9.47, 23.821], [2.338, 4.223, 21.999], [10.018, 7.414, 14.773], [9.961, 4.202, 19.711], [10.31, 4.219, 21.8], [3.616, 8.078, 15.676], [7.433, 9.832, 16.284], [2.084, 9.343, 18.665], [1.343, 0.534, 18.34], [9.053, 2.358, 20.034], [8.274, 9.061, 12.667], [0.655, 4.367, 15.147], [3.468, 4.866, 13.809], [8.257, 4.157, 18.552], [9.013, 3.27, 16.247], [9.16, 6.878, 16.312], [7.645, 5.776, 16.377], [4.967, 3.288, 16.9], [10.337, 5.666, 17.174], [1.398, 6.014, 12.825], [1.0, 6.064, 14.574], [7.518, 4.033, 15.486], [9.779, 8.922, 13.608], [10.165, 10.476, 14.816], [4.758, 6.488, 15.633], [6.057, 0.422, 16.04], [3.492, 6.217, 19.718], [6.66, 2.333, 16.604], [1.346, 0.482, 15.078]]}, "structure_after_r2SCAN": {"cell_angstrom": [10.5, 10.5, 29.0], "elements": "Si Si O O O O Si Si O Si Si Si O O Si O O O O O Si Si Si O Si Si O O Si Si O Si O O O O O Si Si O O O O O O O O O O O Si O Si O O O Si O O O Si O O O O O O O O Si Si O O O O O Hf Hf Hf O O O Hf O O O O O Hf O Hf O Hf O O O O Hf O O Hf O Hf Hf Hf O O Hf Hf O Hf O O O O O Hf O O O O O Hf Hf Hf O Hf O Hf O O O O O O Hf O O O O O Hf O Hf O Ga O O O O O O O Ga O Ga O O Ga Ga Ga O O Mo O O Mo", "tags": "11101110100010000010101010011111000100001110011001001010010111100110010111211111121212222121212112221222111211222212111221212112221111222222112111111111111111111111111", "positions_angstrom": [[1.226, 0.265, 11.974], [8.041, 1.116, 9.117], [1.809, 5.644, 9.46], [2.651, 1.291, 7.175], [3.712, 8.853, 11.02], [2.99, 4.192, 17.894], [4.333, 7.848, 12.098], [8.625, 1.405, 6.065], [8.074, 6.482, 12.123], [2.862, 2.906, 7.105], [1.826, 6.92, 8.458], [10.411, 3.842, 6.016], [6.472, 0.547, 14.093], [6.499, 3.457, 7.339], [7.624, 4.631, 7.383], [4.256, 3.054, 6.184], [7.015, 5.874, 6.559], [8.949, 10.359, 5.643], [5.913, 8.106, 12.098], [7.37, 8.236, 5.517], [10.223, 2.335, 10.626], [3.783, 0.12, 7.212], [2.135, 4.075, 9.732], [3.461, 9.398, 6.181], [7.476, 7.956, 11.76], [7.291, 8.768, 8.723], [8.755, 1.414, 7.709], [8.097, 4.198, 13.577], [10.423, 3.955, 16.294], [7.722, 3.83, 10.15], [0.389, 1.659, 11.95], [4.926, 5.19, 14.464], [2.096, 7.242, 5.312], [6.136, 8.044, 7.833], [7.091, 1.838, 5.579], [3.75, 8.081, 13.598], [9.135, 4.276, 6.928], [0.604, 6.722, 5.799], [6.324, 7.329, 6.37], [3.176, 3.6, 8.564], [5.565, 3.827, 15.124], [0.557, 9.356, 12.326], [7.178, 2.381, 9.647], [7.843, 4.937, 8.946], [9.776, 2.42, 5.434], [7.617, 8.114, 10.148], [1.711, 8.318, 9.29], [1.421, 3.504, 6.599], [3.222, 7.095, 7.635], [9.17, 3.547, 10.85], [3.409, 7.758, 6.157], [8.639, 8.682, 7.764], [7.273, 5.163, 12.605], [4.869, 7.239, 5.648], [3.932, 6.355, 11.611], [10.0, 7.893, 5.534], [8.78, 8.806, 6.116], [1.996, 0.159, 10.561], [7.026, 10.352, 8.971], [6.736, 4.391, 11.287], [2.912, 5.289, 12.278], [5.997, 5.728, 13.42], [0.887, 3.02, 9.706], [5.224, 0.85, 6.988], [3.758, 9.966, 8.673], [2.24, 9.5, 15.827], [2.751, 4.054, 11.236], [0.204, 5.249, 5.179], [0.657, 6.54, 7.417], [2.786, 9.42, 9.849], [5.748, 2.313, 6.467], [9.376, 1.052, 10.054], [1.682, 1.799, 15.942], [6.335, 2.15, 19.882], [7.926, 2.274, 23.599], [8.974, 9.184, 19.746], [7.323, 5.738, 18.281], [4.472, 4.28, 19.543], [4.792, 7.709, 19.43], [2.179, 0.566, 13.358], [4.924, 9.618, 15.851], [2.676, 5.779, 23.592], [10.077, 7.477, 19.496], [10.367, 2.277, 23.541], [3.424, 7.774, 17.722], [7.928, 5.773, 23.594], [2.669, 9.278, 23.596], [10.321, 7.53, 21.585], [9.072, 7.526, 23.171], [6.282, 0.319, 17.962], [6.485, 9.274, 22.071], [1.044, 2.307, 19.916], [9.073, 0.523, 23.173], [2.146, 6.598, 15.804], [7.598, 4.02, 21.782], [6.217, 7.569, 18.058], [8.726, 7.51, 17.748], [3.819, 0.525, 23.172], [5.072, 0.524, 21.587], [7.601, 0.522, 21.785], [2.224, 2.265, 18.147], [5.072, 7.523, 21.584], [3.82, 7.527, 23.168], [3.822, 4.026, 23.173], [10.26, 0.469, 19.492], [8.861, 0.439, 17.996], [0.904, 7.786, 18.012], [1.236, 5.779, 22.065], [7.57, 9.209, 18.309], [0.904, 5.676, 19.692], [6.486, 5.773, 22.07], [7.6, 7.525, 21.783], [5.072, 4.024, 21.588], [10.323, 0.525, 21.586], [3.703, 9.546, 19.415], [10.368, 5.778, 23.538], [2.108, 6.1, 17.872], [6.216, 9.302, 19.957], [3.672, 2.34, 19.708], [2.35, 7.529, 21.777], [2.351, 0.528, 21.78], [4.083, 1.629, 17.343], [6.485, 2.271, 22.072], [7.676, 2.043, 18.348], [1.233, 9.278, 22.066], [0.983, 9.222, 20.026], [4.895, 0.694, 19.444], [10.364, 9.278, 23.541], [1.236, 2.277, 22.068], [2.674, 2.278, 23.597], [5.725, 4.169, 17.96], [0.465, 3.284, 17.715], [8.827, 5.851, 19.712], [6.047, 5.753, 19.932], [5.11, 9.274, 23.539], [9.073, 4.022, 23.169], [5.116, 2.274, 23.545], [5.118, 5.778, 23.544], [7.921, 9.274, 23.604], [2.35, 4.027, 21.782], [10.081, 7.283, 14.629], [9.978, 4.015, 19.494], [10.322, 4.023, 21.583], [3.723, 7.922, 15.554], [7.661, 9.486, 16.086], [2.12, 9.178, 18.453], [1.368, 0.363, 18.143], [9.076, 2.161, 19.825], [8.268, 8.993, 12.698], [0.773, 4.241, 14.973], [3.576, 4.759, 13.693], [8.302, 3.941, 18.303], [9.113, 3.092, 15.981], [9.193, 6.705, 16.134], [7.695, 5.581, 16.18], [5.098, 2.977, 16.682], [10.381, 5.495, 16.987], [1.524, 5.99, 12.708], [1.068, 5.959, 14.434], [7.614, 3.858, 15.27], [9.822, 8.837, 13.541], [10.275, 10.33, 14.775], [4.788, 6.269, 15.639], [6.378, 0.148, 15.72], [3.524, 6.06, 19.52], [6.779, 2.067, 16.324], [1.454, 0.346, 15.014]]}, "run_times": ["melt and quench of 2 cells with the learned potential PET-MAD, 64 runs (167 atoms): 2,276 to 6,122 s each on 4 vCPUs (AMD EPYC, Intel Xeon).", "r²SCAN relaxation, 128 runs (167 atoms): 87 to 890 s each on 16 vCPUs (AMD EPYC, Intel Xeon).", "HSE06 single point, 4 runs (167 atoms): 673 to 1,024 s each on 16 vCPUs (AMD EPYC, Intel Xeon)."]}